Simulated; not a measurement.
{"formula": "Tl2Ca3Br8", "space_group": "C2/m", "property": "refractive index and optical absorption", "method": {"name": "r²SCAN with spin–orbit coupling, by independent particles, with the shift that would give HSE06's gap without the coupling, and without excitons, local fields or phonons", "program": "dft", "known_error": "In our tests it missed 15 measured gaps of compounds of Tl, Pb or Bi by 0.4 eV on average, mostly too low, and eight refractive indices were 4% too high."}, "notes": ["Each transition is smeared by 0.1 eV, which limits how well an onset is placed.", "In our tests on five halides of Tl or Pb, HSE06's gap with the coupling was 0.4 to 1.0 eV narrower than the measured one.", "The remaining notes are on the crystal's structure and ground state.", "Without spin–orbit coupling, the gap in r²SCAN+rVV10 of a halide of Tl or Pb is typically about 10% too narrow.", "With spin–orbit coupling a gap in r²SCAN+rVV10 is usually too narrow, so it needn't be nearer the real one than the gap without."], "structure": {"cell": {"a": 15.843, "b": 8.475, "c": 7.357, "beta": 108.24}, "sites": [["Tl", "4i", 0.2665, 0, 0.8362], ["Ca", "2a", 0, 0, 0], ["Ca", "4h", 0, 0.2586, 0.5], ["Br", "4i", 0.1042, 0, 0.4037], ["Br", "4i", 0.3836, 0, 0.5469], ["Br", "8j", 0.1063, 0.2356, 0.897]], "relaxed_in": "r²SCAN+rVV10", "starting_structure": "a calculated one from the Alexandria database"}, "values": {"refractive_index_at_long_wavelengths": 1.84, "electronic_permittivity": 3.4, "refractive_index_at_589_nm": 1.9, "refractive_index_at_589_nm_by_polarisation": {"along b": 1.88, "at 8° from c": 1.88, "nearly perpendicular to the bc plane": 1.92}, "birefringence_at_long_wavelengths": 0.035, "birefringence_at_589_nm": 0.042, "abbe_number": 22, "onset_of_direct_absorption_at_1_per_μm_eV": 4.53, "onset_above_band_gap_eV": 0.02, "onset_of_direct_absorption_at_10_per_μm_eV": 4.71, "direct_absorption_at_589_nm_per_μm": 0, "efficiency_of_an_ideal_solar_cell_0.5_μm_thick_by_direct_absorption_percent": 0.0}, "ground_state": {"method": "r²SCAN+rVV10", "program": "dft", "energy_above_hull_meV_per_atom": 40, "magnetic_order": "none"}, "notes_on_the_results": {"notes": ["Every transition is moved up by 0.39 eV, which without the coupling would make the least direct gap 5.03 eV, as in HSE06. The coupling narrows r²SCAN's least direct gap by 0.49 eV, to 4.14 eV, which the shift makes 4.53 eV. It narrows r²SCAN's band gap by 0.48 eV, and the same change turns the 5.00 eV in HSE06 into 4.51 eV.", "The polarisations' onsets lie close together: their spread, from where one reaches 1 per μm to where all do, is 0.03 eV.", "Up to 12 eV, the mean ε₂, smoothed by 0.1 eV, has peaks of 2.7 at 4.9 eV, 5.0 at 6.9 eV and 3.5 at 8.9 eV.", "Without the coupling, by the same functional and shift, absorption would reach 1 per μm at 5.07 eV, which is 0.07 eV above its band gap of 5.00 eV; the spread between polarisations would be 0.12 eV; the index at 589 nm would be 1.88; the Abbe number would be 24.7; a film's efficiency would be 0.0%."]}, "run_times": {"this_property": ["r²SCAN single point (13 atoms, 24 k-points): 13 s on 4 vCPUs (Intel Xeon).", "r²SCAN single point (13 atoms, 100 k-points): 9 s on 16 vCPUs (Intel Xeon).", "r²SCAN single point with band energies (13 atoms, 24 k-points, bands at 66 k-points): 6 s on 16 vCPUs (AMD EPYC).", "r²SCAN single point with band energies (13 atoms, 24 k-points, bands at 14 k-points): 21 s on 4 vCPUs (Intel Xeon).", "HSE06 single point with band energies (13 atoms, 16 k-points, bands at 6 k-points): 11 s on 16 vCPUs (AMD EPYC).", "r²SCAN+SOC single point with band energies (13 atoms, 24 k-points, with a search for the band edges over many further k-points): 21 s on 16 vCPUs (AMD EPYC).", "r²SCAN+SOC single point with independent-particle optics (13 atoms, 64 k-points, 512-point k-mesh for the optics, 302 bands): 4.4 min on 16 vCPUs (AMD EPYC).", "r²SCAN single point with independent-particle optics (13 atoms, 64 k-points, 512-point k-mesh for the optics, 151 bands): 65 s on 16 vCPUs (Intel Xeon).", "r²SCAN single point with independent-particle optics (13 atoms, 48 k-points, 24-point k-mesh for the optics, 151 bands, k·p interpolation between the k-points): 98 s on 4 vCPUs (Intel Xeon).", "Together these used 1.8 vCPU-hours."]}}